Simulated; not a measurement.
{"formula": "GaAlO3", "space_group": "C2/m", "property": "vacancy", "of": {"defect": "O vacancy", "site": ["O", "4i", 0.4988, 0, 0.2409], "charge": 0}, "method": {"name": "r²SCAN supercell, relaxed in a fixed cell", "program": "dft", "known_error": "In 25 pure metals the vacancy's energy was 0.3 eV from the measured one on average and up to 1.1 eV off, and O's in twelve oxides 0.8 eV and up to 1.9; no alloy or metallic compound was checked, and of magnetic compounds only two oxides, whose O vacancies were 0.3 and 0.9 eV too high."}, "notes": ["It is in a supercell of 100 atoms that repeats every 10.3 Å.", "In the compound the chemical potential of O is at most its element's, and wherever it is lower, the vacancy costs less by as much.", "Only the neutral defect was calculated, though in a crystal with a gap a charged one may cost less.", "An element's sites are numbered in the order in which the structure lists them.", "The remaining notes are on the crystal's structure and ground state.", "The gap in r²SCAN is typically 20 to 30% too narrow, by our tests."], "structure": {"cell": {"a": 12.003, "b": 2.954, "c": 5.724, "beta": 104.26}, "sites": [["Ga", "4i", 0.0915, 0, 0.2969], ["Al", "4i", 0.3399, 0, 0.1816], ["O", "4i", 0.1651, 0, 0.6174], ["O", "4i", 0.1751, 0, 0.0611], ["O", "4i", 0.4988, 0, 0.2409]], "relaxed_in": "r²SCAN", "starting_structure": "an ordered model of a disordered alloy, made by putting other elements into a structure from the Materials Project or the Crystallography Open Database and relaxing it with the learned potential PET-OMat"}, "values": {"formation_energy_with_its_atom_put_in_its_element_eV": 4.43, "the_same_with_no_atom_moved_eV": 5.47, "element_as": "O₂ molecules", "change_of_net_moment_muB": 0.0}, "ground_state": {"method": "r²SCAN", "program": "dft", "energy_above_hull_meV_per_atom": 2, "magnetic_order": "none"}, "notes_on_the_results": {"notes": ["Of the sites that DFT relaxed, the cheapest is O3.", "Relaxing moves the nearest atoms: 2 Ga by 0.24 Å inwards on average; 1 Al by 0.19 Å outwards. The only distance that shortens by 0.4 Å or more, to under 3.6 Å, is Ga–Ga, from 2.95 to 2.45 Å.", "The crystal's gap in r²SCAN is 3.99 eV, and the vacancy leaves 2.0 electrons in it, about 0.6 eV above the valence band.", "A learned potential (PET-OMat) gave DFT its first guess, and found no other low minimum by pushing the atoms around this vacancy. Further sites were relaxed only with that potential, which puts O1 and O2 higher, though it can misrank them."]}, "run_times": {"this_property": ["The learned potential PET-OMat, relaxations of a supercell with a vacancy (99 atoms, 3 defect positions): 54 s on 16 vCPUs (Intel Xeon).", "r²SCAN relaxation in a fixed cell, 2 runs (9 k-points, 5 steps): 30 s (99 atoms) and 30 s (100 atoms) on 16 vCPUs (AMD EPYC).", "r²SCAN single point, 4 runs (99 atoms): from 21 s (16 k-points) to 39 s (9 k-points, spin-polarised) on 16 vCPUs (AMD EPYC), summing to 2.0 min.", "r²SCAN single point, 2 runs (10 atoms): 4 s (90 k-points) and 5 s (160 k-points) on 4 vCPUs (AMD EPYC).", "Together these used 63 vCPU-minutes.", "Its runs, timed or not, include those on the perfect crystal, but not any shared ones behind its element's energy."]}}